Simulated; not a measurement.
{"formula": "CaGeS2", "space_group": "Pmn2_1", "property": "spin–orbit splittings at the band edges", "method": {"name": "r²SCAN with spin–orbit coupling", "program": "dft", "known_error": "In our tests on 11 semiconductors with no atom heavier than tellurium, r²SCAN's split-off energies were typically 5% under the measured ones (in Carrier and Wei, arXiv:cond-mat/0403409), while its gaps are usually too narrow, and its spin splittings have had only one test against measurement (Sakano et al., arXiv:1205.3005)."}, "notes": ["The bands, and so the gap, were made self-consistent with spin–orbit coupling, with no atom moved.", "Coordinates of k are in the reciprocal axes of the conventional cell.", "The remaining notes are on the crystal's structure and ground state.", "The gap in r²SCAN is typically 20 to 30% too narrow, by our tests."], "values": {"r²SCAN_gap_without_the_coupling_eV": 1.3, "r²SCAN_gap_with_the_coupling_eV": 1.27, "valence_top_at": "near k = (0.01, 0.49, 0.44)", "conduction_bottom_at": "near k = (0.03, 0.26, 0.44)", "valence_spin_splitting_meV": 3, "conduction_spin_splitting_meV": 47}, "structure": {"cell": {"a": 3.887, "b": 11.238, "c": 4.052}, "sites": [["Ca", "2a", 0, 0.1291, 0], ["Ge", "2a", 0, 0.6233, 0.017], ["S", "2a", 0, 0.3813, 0.91], ["S", "2a", 0, 0.873, 0.0028]], "relaxed_in": "r²SCAN", "starting_structure": "a calculated one from the Open Quantum Materials Database"}, "ground_state": {"method": "r²SCAN", "program": "dft", "energy_above_hull_meV_per_atom": 121, "magnetic_order": "none"}, "notes_on_the_results": {"notes": ["Without the coupling, neither edge is a threefold level that lies clear of the other bands, so no split-off energy is given.", "Spins at the valence edge: the band's two branches lie 3.2 meV apart. The edge lies 0.092 Å⁻¹ from the zone-boundary point k = (0, 0.5, 0.5), where time reversal makes them meet, and 127 meV higher than the band there. That is more than the splitting, so the edge has been moved by something else, and no linear coefficient describes it.", "Spins at the conduction edge: the band's two branches lie 47 meV apart. The edge lies 0.164 Å⁻¹ from the zone-boundary point k = (0, 0.5, 0.5), where time reversal makes them meet, and 128 meV lower than the band there. That is more than the splitting, so the edge has been moved by something else, and no linear coefficient describes it."]}, "run_times": {"this_property": ["r²SCAN+SOC single point with band energies (8 atoms, 50 k-points, with a search for the band edges over many further k-points): 23 s on 16 vCPUs (AMD EPYC)."]}}